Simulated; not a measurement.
{"formula": "C10H6CdN10O6", "space_group": "C2/c", "property": "refractive index and optical absorption", "method": {"name": "r²SCAN+rVV10 by independent particles, moved to HSE06's gap, without excitons, local fields, phonons or spin–orbit coupling", "program": "dft", "known_error": "In our tests on 54 crystals with direct gaps over 1.2 eV, it missed the refractive index measured below the gap by 3% on average, while Abbe numbers were about a quarter too high, and absorption near the edge was often only half the measured."}, "notes": ["Local fields would lower the index and the absorption most for light polarised perpendicular to its chains.", "The onsets share the error of HSE06's gap. In our tests on 150 semiconductors to which it gave 1 to 4 eV, HSE06 missed the measured gap by 0.3 eV on average, and was up to about 1 eV too narrow in ionic ones.", "Coordinates of k are in the reciprocal axes of the conventional cell.", "The remaining notes are on the crystal's structure and ground state.", "The gap in r²SCAN+rVV10 is typically 20 to 30% too narrow, by our tests."], "structure": {"cell": {"a": 17.902, "b": 6.243, "c": 13.828, "beta": 108.41}, "sites": [["Cd", "4e", 0, 0.2433, 0.25], ["C", "8f", 0.0528, 0.4576, 0.5846], ["C", "8f", 0.1138, 0.4141, 0.6814], ["C", "8f", 0.1661, 0.4839, 0.8508], ["C", "8f", 0.1748, 0.271, 0.6876], ["C", "8f", 0.227, 0.3406, 0.8561], ["O", "8f", 0.0043, 0.048, 0.6386], ["O", "8f", 0.098, 0.1852, 0.9747], ["O", "8f", 0.1131, 0.053, 0.3676], ["N", "8f", 0.0057, 0.4095, 0.4149], ["N", "8f", 0.0597, 0.3653, 0.5005], ["N", "8f", 0.0698, 0.0617, 0.9027], ["N", "8f", 0.1091, 0.4809, 0.2637], ["N", "8f", 0.2314, 0.2338, 0.7747], ["H", "8f", 0.1631, 0.4284, 0.4171], ["H", "8f", 0.1765, 0.1853, 0.6201], ["H", "8f", 0.2264, 0.1852, 0.0725]], "relaxed_in": "r²SCAN+rVV10", "starting_structure": "a measured one from the Crystallography Open Database"}, "values": {"refractive_index_at_long_wavelengths": 1.81, "electronic_permittivity": 3.28, "refractive_index_at_589_nm": 1.88, "refractive_index_at_589_nm_by_polarisation": {"along b": 1.71, "at 27° from a": 1.75, "at 45° from c": 2.15}, "birefringence_at_long_wavelengths": 0.37, "birefringence_at_589_nm": 0.436, "abbe_number": 13, "onset_of_direct_absorption_at_1_per_μm_eV": 2.94, "onset_above_band_gap_eV": 0.03, "onset_of_direct_absorption_at_10_per_μm_eV": 3.88, "direct_absorption_at_589_nm_per_μm": 0, "efficiency_of_an_ideal_solar_cell_0.5_μm_thick_by_direct_absorption_percent": 4.2}, "ground_state": {"method": "r²SCAN+rVV10", "program": "dft", "energy_above_hull_meV_per_atom": 535, "magnetic_order": "none"}, "notes_on_the_results": {"notes": ["Every transition is moved up by 1.29 eV, which makes the least direct gap 2.91 eV, as in HSE06. That is also its band gap.", "The transition across r²SCAN+rVV10's least direct gap, at the zone-boundary point k = (1, 0, 0), is forbidden or nearly so: its Kane energy 2|p|²/m is under 0.01 eV. The first transition at that point whose mean Kane energy is 1 eV or more lies 1.38 eV higher.", "Some polarisation reaches 1 per μm at 2.92 eV, and at 3.54 eV all of them do, a spread of 0.62 eV. The first polarisation lies along b and the last along b, 0° apart. In between, the strongest absorption falls back to 0.01 per μm, at 3.34 eV.", "Up to 10 eV, the mean ε₂, smoothed by 0.1 eV, has 7 peaks, of which the lowest in energy and the most prominent are 0.38 at 3.1 eV, 7.3 at 4.4 eV, 2.2 at 5.8 eV and 4.1 at 7.0 eV.", "Sunlight (AM1.5G) offers 2.4 mA/cm² above the band gap of 2.91 eV, of which a film 500 nm thick on a mirror, with no reflection at its front, absorbs 1.7. With only the radiative loss of a perfect absorber with that gap, a film's efficiency would be 4.2%."]}, "run_times": {"this_property": ["HSE06 single point with band energies (66 atoms, 16 k-points, bands at 3 k-points): 98 s on 32 vCPUs (AMD EPYC).", "r²SCAN+rVV10 single point with independent-particle optics (66 atoms, 30 k-points, 322 bands, k·p interpolation between the k-points): 73 s on 16 vCPUs (AMD EPYC).", "r²SCAN+rVV10 single point with independent-particle optics (66 atoms, 30 k-points, 1 k-point for the optics, 88 empty bands): 46 s on 16 vCPUs (AMD EPYC).", "Together these used 84 vCPU-minutes."]}}